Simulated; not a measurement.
{"formula": "Ca2BiF", "space_group": "P2_1/c", "property": "point defect", "of": {"defect": "interstitial H"}, "method": {"name": "HSE06 supercell at one k-point, with the atoms held where r²SCAN+rVV10 left them after a search in PBEsol, and corrected for its size", "program": "VASP 6.6.1, with our DFT code for the band gap and the permittivities, our DFT code for the step to the valence-band top, and pydefect 0.10.1 for the correction", "known_error": "Hydrogen's levels were 0.09 eV from measured ones on average in eight semiconductors; it binds localised holes less deeply than our study in r²SCAN, by up to 2 eV in the widest gaps. Any check of this hybrid's levels against measurement, here or in the notes, used r²SCAN's step from the supercell's highest filled level to the valence-band top. None was repeated with the hybrid's own step, which is used here. That step is calculated in our DFT code, and is taken to be the same in VASP."}, "notes": ["Charges from +1 to −1 were calculated, in a supercell of 48 atoms whose images lie 9.7 Å apart. There, at one mean-value k-point, away from Γ, VASP relaxed twelve defect structures with PBEsol, and then, with r²SCAN+rVV10, the best at each charge that the defect held. A relaxation stops, often at its first step in the second functional, once it is predicted to gain under 4 meV more in the first or 8 meV in the second, and that gain is counted. One that runs out of steps may have up to 50 meV left. The size correction (after Kumagai and Oba) uses a static permittivity of 13 to 29 by axis.", "Only its likeliest places were calculated, so a lower one may have been missed. Only the nearest neighbours are listed, so longer bonds may be left out.", "The remaining notes are on the crystal's structure and ground state.", "Without spin–orbit coupling, the gap in r²SCAN+rVV10 of a compound of Pb, Bi or Po can be far wider than the real one, as it is in PbTe and Bi₂Te₃.", "With spin–orbit coupling a gap in r²SCAN+rVV10 is usually too narrow, so it needn't be nearer the real one than the gap without."], "values": {"host_band_gap_eV": 1.56, "stable_charges": [1, -1], "transition_levels": [{"charges": "+1/-1", "above_valence_band_eV": 0.47, "below_conduction_band_eV": 1.09}]}, "structure": {"cell": {"a": 9.001, "b": 6.67, "c": 7.064, "beta": 101.91}, "sites": [["Ca", "4e", 0.0428, 0.2398, 0.3807], ["Ca", "4e", 0.3574, 0.5064, 0.2185], ["Bi", "4e", 0.2821, 0.5113, 0.688], ["F", "4e", 0.0993, 0.0449, 0.6561]], "relaxed_in": "r²SCAN+rVV10", "starting_structure": "a calculated one from the Alexandria database"}, "ground_state": {"method": "r²SCAN+rVV10", "program": "our DFT code", "energy_above_hull_meV_per_atom": 18, "magnetic_order": "none"}, "notes_on_the_results": {"notes": ["VASP then ran HSE06 on four of the defect's structures and on the perfect cell, with the atoms held. Those are the states that were stable in r²SCAN or might become so, and the hybrid hasn't tested any other charge. The valence-band top is the perfect cell's highest level, moved by HSE06's own step from its k-point to the true top, and the gap of 1.6 eV is HSE06's by our DFT code. These values leave out spin–orbit coupling, which narrows the ground state's gap by 0.42 eV. The step from the perfect cell's highest filled level to the valence-band top is 0.44 eV, by two HSE06 runs in our DFT code on r²SCAN+rVV10's structures: the perfect supercell at its one k-point, and the crystal's own cell on a k-mesh. Having only one k-point shifts that level, usually downwards through the exact exchange, and counting the step from it cancels that error.", "As the Fermi level rises through the gap, the defect's charge goes from +1 to −1. (+1/−1) lies 0.47 eV above the valence-band top and 1.09 eV below the conduction-band bottom. It takes more than one electron at once (negative U), and there the charge 0 lies 0.28 eV higher.", "Counting from the valence-band top, the study from r²SCAN+rVV10's energies, in the same gap, has (+1/0) at 0.38 eV; (0/−1) at 0.47 eV. That study's energy at a charge of 0 isn't plain r²SCAN's, whose self-interaction tends to spread a carrier. The trapped hole's energy is taken from its orbital, as calculated in the same structure without that carrier. That study's figures are by VASP.", "At a charge of +1, it has 1 Bi at 1.94 Å. At a charge of −1, it has 3 Ca at 2.04 to 2.25 Å and 1 F at 2.32 Å.", "With self-interaction taken out, the study in r²SCAN traps a hole 0.47 eV from the valence-band top, at a charge of 0. Methods can differ by half an eV or more on such a carrier, even on one structure."]}, "run_times": {"this_property": ["Our DFT code, r²SCAN single point (16 atoms, 24 k-points): 14 s on 4 vCPUs (AMD EPYC).", "Our DFT code, r²SCAN single point (16 atoms, 90 k-points): 11 s on 16 vCPUs (AMD EPYC).", "Our DFT code, r²SCAN single point with band energies (16 atoms, 24 k-points, bands at 74 k-points): 17 s on 16 vCPUs (AMD EPYC).", "Our DFT code, r²SCAN single point with band energies, 3 runs (16 atoms): from 17 s (24 k-points, bands at 10 k-points) to 24 s (24 k-points, bands at 22 k-points) on 4 vCPUs (AMD EPYC), summing to 62 s.", "Our DFT code, HSE06 single point with band energies (16 atoms, 40 k-points, bands at 2 k-points): 2.1 min on 32 vCPUs (AMD EPYC).", "Our DFT code, r²SCAN DFPT Γ-point phonons, permittivity and Born charges with their ground state (16 atoms, 36 k-points, 100-point k-mesh for the density and further k-points of its own for the field's response): 2.0 min on 16 vCPUs (AMD EPYC).", "pydefect, finite-size charge corrections, 20 runs: 2 to 3 s each on 4 vCPUs (AMD EPYC), summing to 48 s.", "Our DFT code, HSE06 single point of the perfect supercell for the step to the valence-band top (48 atoms, 1 k-point): 29 s on 16 vCPUs (Intel Xeon).", "Our DFT code, HSE06 single point with band edges for the step to the valence-band top (16 atoms, 48 k-points): 61 s on 16 vCPUs (Intel Xeon).", "Its runs, timed or not, include those on the perfect crystal, and the semilocal search for the defect's structures."]}}